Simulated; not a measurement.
{"formula": "La2Rh4GaSb3", "space_group": "P-4m2", "property": "magnetic ground state among collinear orders", "method": {"name": "r²SCAN", "program": "dft", "known_error": "On metals with no moment on V to Ni or in an f shell in our tests, it told rightly whether a magnet has a net moment or is an antiferromagnet in 4 of 7, gave moments to 7 of 18 that have no magnetic order, and made weak magnets' moments several times too large. Its competing phases and elements may have used any of our builds. Put on one zero, their energies agreed within 0.13 meV per atom in nine of ten, but about one magnetic run in fifty ended in another state."}, "notes": ["The moments are spins alone, and a site's is that within a sphere whose radius is about 0.4 of its atom's shortest bond.", "A label such as Rh1 counts that element's sites, in the structure's order.", "The values with spin–orbit coupling rest on a further run, with no atom moved and the spins started along c. All the others leave it out.", "The polarisation is averaged over about 0.1 eV.", "The magnetic orders were compared without spin–orbit coupling, which is strong on Rh, and can change which is lowest."], "caution": "Some of these results are doubtful; see the notes after them.", "values": {"magnetic_order": "ferromagnetic", "kind_of_order_is_decided_in_this_method": false, "net_moment_μB_per_formula_unit": 0.7, "magnetisation_T": 0.039, "site_moments_μB": {"Rh1": 0.3, "Rh2": 0.3}, "spin_polarisation_at_fermi_level_percent": 21, "with_spin_orbit": {"sizes_of_spin_moments_μB": {"Rh": {"from": 0.0, "to": 0.27}}, "net_spin_moment_μB_per_formula_unit": 0.57}, "without_it_on_the_same_k_points": {"sizes_of_spin_moments_μB": {"Rh": {"from": 0.0, "to": 0.28}}, "net_spin_moment_μB_per_formula_unit": 0.59}, "list_of_orders": [{"order": "parallel spins", "energy_meV_per_magnetic_atom": 0}, {"order": "spins opposed in none of the Rh1–Rh1 pairs at 4.45 Å and all at 10.62 Å", "energy_meV_per_magnetic_atom": 0.8}, {"order": "spins opposed in all of the Rh1–Rh1 pairs at 4.45 Å and none at 10.62 Å (0.3 μB on only half of the Rh)", "energy_meV_per_magnetic_atom": 4.6}, {"order": "spins opposed in all of the Rh1–Rh1 pairs at 4.45 Å and all at 10.62 Å (0.3 μB on only half of the Rh)", "energy_meV_per_magnetic_atom": 4.7}]}, "structure": {"cell": {"a": 4.445, "c": 10.621}, "sites": [["La", "2g", 0, 0.5, 0.2574], ["Rh", "1a", 0, 0, 0], ["Rh", "1b", 0.5, 0.5, 0], ["Rh", "2g", 0, 0.5, 0.6232], ["Ga", "1c", 0.5, 0.5, 0.5], ["Sb", "1d", 0, 0, 0.5], ["Sb", "2g", 0, 0.5, 0.8665]], "relaxed_in": "r²SCAN", "starting_structure": "a calculated one from the Alexandria database"}, "ground_state": {"method": "r²SCAN", "program": "dft", "energy_above_hull_meV_per_atom": 3}, "notes_on_the_results": {"notes": ["By their coarse meshes of k-points, the list's energies can be several meV off.", "The magnetic order is undecided, since the lowest states are too close to rank with confidence. One of them has opposed spins and no net moment, and the values are for another. DFT often gives a metal weak moments that the real one lacks, so this one's may not be real.", "This is the lowest state found from 12 collinear starts. The list's distances and energies, per magnetic atom, are from rougher runs with fewer k-points, on the structure relaxed from parallel spins. With the full k-points, and relaxed only where that promised a gain, the best other state lies within 0.1 meV per magnetic atom of it. The list leaves out the state without moments, which lies at +10.3. The atoms that count as magnetic here are half of the Rh."]}}